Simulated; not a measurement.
{"formula": "GaTaO4", "space_group": "P2/c", "property": "point defect", "of": {"defect": "interstitial Ga"}, "method": {"name": "r²SCAN supercell at one k-point, searched from several starting structures in PBEsol, relaxed in VASP, given its energies by single points in our DFT code, corrected for its size, and set against HSE06's band edges, with VASP's changes of energy in a larger supercell of 192 atoms", "program": "VASP 6.6.1 for the supercells' structures, with our DFT code for their energies, our DFT code for the band edges and the permittivity, and pydefect 0.10.1 for the correction", "known_error": "This sort of defect wasn't checked systematically, but donors' levels deeper than 0.1 eV were 0.4 eV from measured ones on average, and anion vacancies' 0.6 eV; formation energies were 0.5 eV off for Schottky and Frenkel pairs, nearly all in halides, and a like calculation of neutral oxygen vacancies was 0.8 eV off; those tests had no larger supercell. All those tests but the oxygen vacancies' had VASP's energies for the supercells, and not our DFT code's. The cells weren't relaxed again in our DFT code, which would usually change the energies only slightly. A capture's relaxation and emission peak are more sensitive to that."}, "notes": ["Charges from +3 to +1 were calculated, in a supercell of 96 atoms whose images lie 10.7 Å apart. There, at one mean-value k-point, away from Γ, VASP relaxed 18 defect structures with PBEsol, and then, with r²SCAN, the best at each charge that the defect held. A relaxation stops, often at its first step in the second functional, once it is predicted to gain under 4 meV more in the first or 8 meV in the second, and that gain is counted. One that runs out of steps may have up to 50 meV left. The size correction (after Kumagai and Oba) uses a static permittivity of 19 to 26 by axis.", "The remaining notes are on the crystal's structure and ground state.", "In a wide-gap oxide of Ti, V, Nb, Ta, Mo or W, the gap in r²SCAN is typically 0 to 15% below the measured edge of absorption, by our tests."], "caution": "Some of these results are doubtful; see the notes after them.", "values": {"host_band_gap_eV": 5.14, "stable_charges": [3, 2, 1, 0], "further_charges_may_be_stable": true, "transition_levels": [{"charges": "+3/+2", "above_valence_band_eV": 4.21, "below_conduction_band_eV": 0.93, "kind": "electron localised at the defect"}, {"charges": "+2/+1", "above_valence_band_eV": null, "below_conduction_band_eV": null}, {"charges": "+1/0", "above_valence_band_eV": null, "below_conduction_band_eV": null}], "formation_energy_with_fermi_level_at_valence_band_top_eV": {"+3": -8.29, "+2": -4.08, "+1": 0.73, "0": null}, "formation_energy_with_fermi_level_in_mid_gap_eV": -0.58, "growth_for_these_energies": {"favours_the_defect": "most", "chemical_potentials_from_elements_at_0_K_eV": {"Ga": 0.0}, "in_equilibrium_with": ["elemental Ga"]}, "opposite_growth": {"chemical_potentials_from_elements_at_0_K_eV": {"Ga": -3.66}, "in_equilibrium_with": ["O₂ gas at 1000 K and 1 bar", "solid Ta₂O₅ (structure by analogy)"], "adds_to_formation_energy_eV": 3.66}, "unpaired_electrons": {"+3": 0, "+2": 1, "+1": 0}, "capture_of_a_carrier": {"charge_before": 2, "captures": "hole", "zero_phonon_line_eV": 4.21, "relaxation_energy_eV": 1.1, "mean_phonon_energy_meV": 69, "huang_rhys_factor": 15.9, "classical_barrier_to_nonradiative_capture_eV": 2.21, "emission_peak_if_radiative_eV": 3.12, "emission_width_at_300_K_eV": 0.69}}, "structure": {"cell": {"a": 4.595, "b": 5.574, "c": 4.966, "beta": 90.53}, "sites": [["Ga", "2e", 0, 0.1617, 0.25], ["Ta", "2f", 0.5, 0.6797, 0.25], ["O", "4g", 0.229, 0.1139, 0.9206], ["O", "4g", 0.2718, 0.386, 0.4194]], "relaxed_in": "r²SCAN", "starting_structure": "a calculated one from the Materials Cloud three-dimensional crystals database, as copied in the data set Massive Atomic Diversity"}, "ground_state": {"method": "r²SCAN", "program": "our DFT code", "energy_above_hull_meV_per_atom": 0, "magnetic_order": "none"}, "notes_on_the_results": {"notes": ["Aligned by the mean electrostatic potential, HSE06's valence-band top lies 0.75 eV below r²SCAN's, and its conduction-band bottom 0.32 eV above r²SCAN's, whose gap is 4.07 eV with the supercell's settings. These values leave out spin–orbit coupling, which hardly changes the ground state's gap. Unless it is said below, a deep level stays put while those edges move, so its depth changes by that edge's shift.", "The formation energies and levels are from single points in our DFT code with r²SCAN, at the same k-point, on the structures that VASP relaxed: the perfect cell's and the defect's at charges of +3, +2 and +1, and also as the trapped electron distorts it. The elements' energies are our DFT code's too, as the chemical potentials are. The structures, the spins, the orbitals that decide which states count, the band masses, the changes in the larger supercell and the relaxation that follows a capture are VASP's. So are r²SCAN's own gap and band edges above, and the energy by which the perfect crystal traps a carrier, which therefore compares only roughly with the energies here.", "With r²SCAN, VASP also relaxed the states that are stable or nearly so in a larger supercell, of 192 atoms whose images lie 13.5 Å apart, and corrected them likewise. That changed their energies by −0.02 eV at +3, −0.07 eV at +2 with the electron trapped and −0.08 eV at +1. The results include those changes, while the structures, the relaxation that follows a capture and any other state's energy are the first cell's. Counting from the valence-band top, the first cell alone gave (+3/+2) at 4.26 eV; (+2/+1) unsettled at 4.83 eV; (+1/0) not settled.", "At the level (+3/+2) the electron is localised on a single Ta (one with 7 O neighbours). Its energy is taken from the orbital that it fills, in the distorted cell with that orbital empty, since r²SCAN would spread it out, and moves with the conduction-band bottom from r²SCAN to HSE06. The level (+2/+1) isn't settled, since if the localised electron comes out too deep, it comes out too near the conduction band. The crossing (+3/+1) doesn't depend on that, and lies 4.51 eV above the valence-band top. The level (+1/0) isn't settled: at a charge of 0, its electron might trap itself in so polar a crystal, and no distortion that would trap it was calculated. It isn't known whether the defect can turn negative.", "At a charge of +3, it has 6 O at 1.90 to 1.96 Å. At a charge of +1, it has 6 O at 1.98 to 2.27 Å and 1 Ga at 2.32 Å. At a charge of +2 the defect has the localised electron. 57% of its orbital is on one Ta, with 13% on another Ta nearby. The first Ta's 7 bonds to O, of 1.83 to 2.91 Å, change by between −0.01 and +0.16 Å.", "At a charge of +2 the defect can capture a hole from the valence-band top, which frees 4.21 eV. The atoms then move, by 3.0 amu^½ Å in mass-weighted distance, and give 1.10 eV to phonons, so the emission peaks at 3.12 eV. Of that relaxation, 0.33 eV is the correction for the cell's size, mostly for the ions' polarisation beyond it. The motion and its forces are only those within the cell. By the forces that set off that motion, the phonons' mean energy is 69 meV, and so the Huang–Rhys factor is 16. That makes the band 0.65 eV wide at half its height in the cold, and 0.69 eV at 300 K. The two states' parabolas cross 2.2 eV up, which is the classical barrier to capture without light. Any error in HSE06's gap passes into these energies. Stiff modes rule the phonons' mean energy, so the Huang–Rhys factor is a lower bound. The hole is taken from its band's edge, though by this method it first traps itself in this crystal, by 0.68 eV, which would lower the zero-phonon line by as much. In our tests in GaN, this method's emission peaks were 0.15 to 0.9 eV too low.", "These further numbers aren't settled. With a calculated band mass of 0.93 free-electron masses, a hydrogen-like model would bind the electron at a charge of 0 by roughly 0.029 eV.", "By this method an electron also traps itself in the perfect crystal, by 0.27 eV, so no more than the rest of its depth binds it to the defect.", "These numbers aren't settled, and are only for information. With the Fermi level at the valence-band top, the formation energy came out at 5.84 eV or less at a charge of 0. A bound isn't a run's energy, but that of the next charge with a weakly bound carrier added. Counted from the valence-band top, the runs put the level (+2/+1) at 4.81 eV.", "O₂ is taken as no richer than at 1000 K and 1 bar, and all else is at 0 K. With the Fermi level less than 2.77 eV above the valence-band top its energy is below zero, so it would form until it had pushed the Fermi level back.", "The charge +2 is stable by only 0.30 eV, which is within this method's error, so it may not be stable at all. Only its likeliest places were calculated, so a lower one may have been missed. Only the nearest neighbours are listed, so longer bonds may be left out. In such a compound of Ta, HSE06's gap may be too wide as well as too narrow, and the levels' depths err with it. The edges' error also passes into the formation energies of charged states, and of those with a shallow or localised carrier."]}, "run_times": {"this_property": ["Our DFT code, r²SCAN single point (12 atoms, 72 k-points): 7 s on 4 vCPUs (Intel Xeon 6975P-C).", "Our DFT code, HSE06 single point with band energies (12 atoms, 48 k-points, bands at 11 k-points): 92 s on 16 vCPUs (AMD EPYC).", "Our DFT code, r²SCAN single point with band energies (12 atoms, 160 k-points, bands at 4 k-points): 10 s on 4 vCPUs (AMD EPYC).", "Our DFT code, r²SCAN DFPT Γ-point phonons, permittivity and Born charges with their ground state (12 atoms, 72 k-points, further k-points of its own for the field's response): 22 s on 16 vCPUs (AMD EPYC).", "pydefect, finite-size charge corrections, 33 runs: 2 to 7 s each on 4 vCPUs, summing to 99 s.", "Our DFT code, r²SCAN single point, 5 runs (1 k-point): from 34 s (97 atoms, charged cell) to 79 s (96 atoms) on 4 vCPUs (Intel Xeon), summing to 4.5 min.", "Our DFT code, r²SCAN single point with band energies (12 atoms, 160 k-points, bands at 18 k-points): 16 s on 4 vCPUs (Intel Xeon).", "Its runs, timed or not, include those on the perfect crystal, and any on an element, but not those behind its hull of competing phases."]}}